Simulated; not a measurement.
{"formula": "LiHgNpCl6", "space_group": "P312", "property": "band gap", "method": {"name": "HSE06, without phonons or spin–orbit coupling", "program": "dft", "known_error": "We have no test on such magnets, and in our tests on four magnetic dioxides of actinides HSE06 missed the measured gap by 0.3 eV on average."}, "notes": ["Whether the gap is direct is judged in the zone of the magnetic cell, which is twice as large as the crystal's primitive cell and folds its bands.", "Spin–orbit coupling, which is left out, splits a partly filled f shell, and may change this gap markedly.", "The remaining notes are on the crystal's structure and ground state.", "A partly filled 5f shell has several states in r²SCAN, and a calculation can end in one that is up to 0.1 eV per atom above the lowest, with another gap and another ranking of the magnetic orders.", "The ground state's moments on neptunium are the spins alone, without the orbital moments that spin–orbit coupling brings. The real moments on neptunium, and their order, may be quite different, or they may vanish.", "r²SCAN puts the filled 5f levels of neptunium too high and the empty ones too low, so the real gap may be much wider than r²SCAN's, as it was by 1.5 to 2 eV in our tests of three dioxides.", "r²SCAN+rVV10 can choose the wrong magnetic order, or give one to a crystal that really has none."], "caution": "The crystal's structure or ground state is in some doubt; see the notes after the results.", "values": {"band_gap_eV": 1.76, "gap_type": "indirect", "least_direct_gap_eV": 1.85, "band_gap_with_spin_orbit_eV": null}, "structure": {"cell": {"a": 6.593, "c": 6.009}, "sites": [["Li", "1a", 0, 0, 0], ["Hg", "1d", "1/3", "2/3", 0.5], ["Np", "1e", "2/3", "1/3", 0], ["Cl", "6l", 0.3158, -0.0018, 0.252]], "relaxed_in": "r²SCAN+rVV10", "starting_structure": "a calculated one from the Alexandria database"}, "ground_state": {"method": "r²SCAN+rVV10", "program": "dft", "energy_above_hull_meV_per_atom": 92, "band_gap_eV": 0.64, "band_gap_with_spin_orbit_eV": 0.44, "magnetic_order": "antiferromagnetic", "kind_of_order_is_decided_in_this_method": false}, "notes_on_the_results": {"notes": ["HSE06 with spin–orbit coupling isn't set up here for magnets. The change that the coupling makes in r²SCAN+rVV10 would leave a gap of 1.56 eV, but what it does to this partly filled shell there needn't hold in HSE06.", "The remaining notes are on the crystal's structure and ground state.", "The crystal's relaxation moved far from the starting structure.", "The crystal's strongest bonds, judged by their lengths, formed layers before its relaxation, and now form a three-dimensional network.", "Its orders lie further apart than couplings of spins could put them, mostly by their fillings of the 5f orbitals, so the order is in doubt.", "A run with spin–orbit coupling can settle in several states, so it was started both afresh and from the saved density of a run without the coupling. The start from the density gives the values with the coupling, since it ended 193 meV per Np atom below the fresh start, which had a gap of 0.12 eV. These starts can't rule out a still lower state. Each run that read the density was on the DFT code, and its time includes a repeat of the run that saved it."]}, "run_times": {"this_property": ["HSE06 single point with band energies, 2 runs (18 atoms, 18 k-points, bands at 6 k-points, spin-polarised): 8.6 to 10 min each on 16 vCPUs (Intel Xeon).", "PBEsol+U single point, 2 runs (18 atoms, 12 k-points, spin-polarised): 11 to 41 s each on 4 vCPUs (Intel Xeon).", "PBEsol+U single point (18 atoms, 12 k-points, spin-polarised): 44 s on 16 vCPUs (Intel Xeon).", "PBEsol+U search for the lowest filling of the orbitals (18 atoms, 12 k-points, spin-polarised, light settings): 4.2 min on 4 vCPUs (Intel Xeon).", "Together these used 5.6 vCPU-hours."]}}